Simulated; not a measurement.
{"formula": "NiCuAl2", "space_group": "Fm-3m", "property": "optical response and colour of a metal", "method": {"name": "r²SCAN", "program": "dft", "known_error": "In our tests on 21 metals, its reflectance near 633 nm missed the measured one by 4 percentage points in the median, but by 19 to 28 in copper, TiN and AuAl₂, and in an earlier test by 38 in VN."}, "notes": ["The spectrum is that of independent particles, without local fields or spin–orbit coupling. The free electrons' damping isn't calculated, but taken as 0.1 eV. The transitions between bands are smeared by 0.1 eV, and their lifetimes, which would smooth peaks and dips, are left out.", "A reflectance is a flat surface's at normal incidence, and the colour is that of its mirror reflection in daylight. They and ε are means over polarisations. The film is free-standing and has that mean ε, and the sunlight is AM1.5G. The sphere is far smaller than the wavelength, and a value for a range is a mean over photon energy.", "r²SCAN puts the filled d bands of Cu too high, so any transitions from them begin too low, in a true metal by some tenths of an eV.", "The lowest plasmon is taken as the first energy at which ε₁ rises through zero with an ε₂ under 2, or under 5 if that zero is sharp. The strongest peak of energy loss can lie far higher. Over 8 eV ε₁ often grazes zero, so the plasmon can be many eV wide, and another zero could have counted. Its energy hasn't been tested against measurement."], "structure": {"cell": {"a": 5.809}, "sites": [["Ni", "4a", 0, 0, 0], ["Cu", "4b", 0.5, 0.5, 0.5], ["Al", "8c", 0.25, 0.25, 0.25]], "relaxed_in": "r²SCAN", "starting_structure": "a calculated one from the Alexandria database"}, "values": {"unscreened_plasma_energy_of_free_electrons_eV": 7.26, "lowest_plasmon_eV": 17.32, "interband_onset_eV": null, "reflectance_percent": {"450 nm": 66, "550 nm": 58, "633 nm": 54, "650 nm": 53}, "permittivity_at_633_nm": {"ε1": 8.3, "ε2": 26}, "interband_ε2": {"0.5 eV": 9.1, "0.75 eV": 2.6, "1 eV": 2.0, "1.25 eV": 3.8, "1.5 eV": 5.7, "2 eV": 26, "3 eV": 12, "5 eV": 11}, "colour_CIELAB": {"L*": 81, "a*": -1, "b*": -6, "C*": 6}, "sunlight_absorbed_by_an_opaque_piece_percent": 36, "daylight_through_a_10_nm_film_percent": 16, "absorption_of_a_small_sphere_in_water_um2_per_um3": {"400 to 700 nm": 12, "700 to 1350 nm": 8.4}, "mean_interband_ε2_from_800_to_2500_nm": 3.8}, "ground_state": {"method": "r²SCAN", "program": "dft", "energy_above_hull_meV_per_atom": 24, "magnetic_order": "none"}, "notes_on_the_results": {"notes": ["The mean ε₁ first rises through zero at 1.48 eV, but with an ε₂ of 7.2 that is too damped to count as a plasmon. The lowest zero that is sharp, or has little loss, is the plasmon at 17.32 eV.", "Up to 8 eV, the mean ε₂ of the transitions between bands has local peaks of 27 at 2.2 eV and 12 at 4.8 eV. It is already over 1 at 0.3 eV, the lowest energy that is looked at, so no onset is given. A clear window, in which it stays under 1 just above the plasmon, is looked for only where the plasmon lies under 5 eV.", "Between 0.5 and 5 eV, a small sphere of it in water absorbs with its most prominent peak at 1.41 eV, where its cross-section for each volume is 22 μm² per μm³ and ε is −3.6 + 6.9i. By 5 eV that cross-section has risen further, to 47. The sphere's plasmon needs ε₁ near −3.5 and a small ε₂."]}, "run_times": {"this_property": ["r²SCAN single point with independent-particle optics (4 atoms, 11×11×11 k-mesh, 44 bands, k·p interpolation between the k-points): 29 s on 4 vCPUs (Intel Xeon)."]}}